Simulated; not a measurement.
{"formula": "MnPtCu4", "space_group": "C2/m", "property": "electric field gradients and quadrupole couplings", "method": {"name": "r²SCAN", "program": "dft", "known_error": "These runs use the DFT code's usual PAW data, as the ground state did."}, "notes": ["The gradients are for atoms at rest. Vzz is the tensor's principal value of largest size. A coupling is the size of eQVzz/h, for the isotope's tabulated quadrupole moment Q (Stone, IAEA, INDC(NDS)-0833, 2021). A site's number counts its element's sites in the structure's order.", "Spin–orbit coupling is left out, which can move the gradients at and beside Pt. In our tests it moved some heavy elements' by next to nothing, and Bi's in Bi₂Se₃ by over half.", "At Mn, Cu1 and Cu2, a coarser mesh of k-points may change the gradient by up to a quarter, or by 0.04 × 10²¹ V/m² where it is small.", "We haven't compared a gradient at Pt with measurement, so the known error doesn't cover it.", "The gradients are those of the magnetic state, whose order, uneven filling of the orbitals or slight distortion can give a site a gradient or an asymmetry that the structure's symmetry forbids. Where it makes a site's atoms differ, the largest is given. An NQR line leaves out the hyperfine field of that order, which would split it.", "The remaining notes are on the crystal's structure and ground state.", "r²SCAN can give a metal moments that are too large, or that the real one lacks, and can choose the wrong order."], "caution": "Some of these results are doubtful; see the notes after them.", "structure": {"cell": {"a": 8.329, "b": 3.696, "c": 5.228, "beta": 108.52}, "sites": [["Mn", "2a", 0, 0, 0], ["Pt", "2c", 0, 0, 0.5], ["Cu", "4i", 0.3303, 0, 0.1645], ["Cu", "4i", 0.3304, 0, 0.6681]], "relaxed_in": "r²SCAN", "starting_structure": "a calculated one from the Alexandria database"}, "values": {"sites": {"Mn": {"Vzz_1e21_V_per_m2": -3.28, "asymmetry": 0.04, "isotope": "55Mn", "quadrupole_coupling_size_MHz": 26.2, "highest_NQR_line_MHz": 7.86}, "Pt": {"Vzz_1e21_V_per_m2": -4.65, "asymmetry": 0.31, "Vzz_axis": "towards a neighbouring Cu"}, "Cu1": {"Vzz_1e21_V_per_m2": 2.31, "asymmetry": 0.12, "isotope": "63Cu", "quadrupole_coupling_size_MHz": 12.3, "highest_NQR_line_MHz": 6.15}, "Cu2": {"Vzz_1e21_V_per_m2": -1.99, "asymmetry": 0.83, "isotope": "63Cu", "quadrupole_coupling_size_MHz": 10.6, "highest_NQR_line_MHz": 5.87}}}, "ground_state": {"method": "r²SCAN", "program": "dft", "energy_above_hull_meV_per_atom": 95, "magnetic_order": "antiferromagnetic", "kind_of_order_is_decided_in_this_method": false}, "notes_on_the_results": {"notes": ["By Löwdin's projections in the DFT code, Pt's d orbitals hold 9.26 electrons, and dxy + dx²−y² − (dxz + dyz)/2 − dz² is −0.04, with z along the axis of Vzz. These counts move charge from anions to cations, so they compare only between sites with like neighbours, and to about 0.03 electron. A positive imbalance makes Vzz more positive, but uneven p orbitals, which aren't counted, often outweigh it.", "The gradient at Pt is what is left of large parts that cancel.", "Where the asymmetry is near 1, Vzz's sign and axis say little.", "The remaining notes are on the crystal's structure and ground state.", "The magnetic order is undecided, since the lowest states are too close to rank with confidence."]}, "run_times": {"this_property": ["r²SCAN single point with electric field gradients (12 atoms, 1,152 k-points, spin-polarised): 2.8 min on 16 vCPUs (Intel Xeon).", "r²SCAN single point with electric field gradients on a coarser k-mesh as a check (12 atoms, 735 k-points, spin-polarised): 44 s on 16 vCPUs (Intel Xeon).", "r²SCAN single point (12 atoms, 735 k-points, spin-polarised): 78 s on 16 vCPUs (AMD EPYC).", "Together these used 77 vCPU-minutes."]}}